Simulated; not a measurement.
{"series": "β-Hydride elimination from NEtMe in Zr(NEtMe)Z3, in the gas", "what_changes": "the ligand Z, which stays", "about": "These values are gathered from the members' own records, and the series may have further members that aren't given here. A pair of members is compared in the methods that have both. The methods disagree on it if two put it in opposite orders, each by more than any stated margin, and it's otherwise too close to tell if one is within that margin. Signs are counted likewise. A percentage is null where the mean size is within the margin. Agreement between methods doesn't show that they're right.", "quantities": [{"quantity": "the reaction's enthalpy at 298 K, in kJ/mol", "methods_and_checks": ["Single points, in Gaussian bases, on PBE0-D3(BJ) structures, with shared vibrational and spin–orbit terms. CCSD(T) is in a triple-zeta basis, with MP2's correction to quadruple zeta. A member may never have been made. The check that follows covers only the members that are marked as within it. On 16 measured enthalpies of reductive elimination (of H2, CH4, SiH4 or a halogen, mostly from groups 13 and 14), ωB97M-V is off by a mean of 11 kJ/mol (3.7%), and passes the marks that were set beforehand."], "members": [{"member": "ZrCl3(NEtMe) (Z = Cl)", "ωB97M-V": 212.8, "PBE0-D3(BJ)": 225.5, "r²SCAN-D4": 220.6, "ωB97M(2)": 222.0, "CCSD(T)": 219.5}, {"member": "Zr(NMe2)3(NEtMe) (Z = NMe2, dimethylamido)", "ωB97M-V": 169.6, "PBE0-D3(BJ)": 179.7, "r²SCAN-D4": 172.9, "ωB97M(2)": 172.8, "CCSD(T)": 172.7}, {"member": "Zr(NEtMe)4 (Z = NEtMe, ethylmethylamido)", "ωB97M-V": 161.1, "PBE0-D3(BJ)": 170.9, "r²SCAN-D4": 164.6, "ωB97M(2)": 164.1}, {"member": "Zr(NEtMe)(OMe)3 (Z = OMe, methoxo)", "ωB97M-V": 167.2, "PBE0-D3(BJ)": 178.0, "r²SCAN-D4": 173.4, "ωB97M(2)": 171.1, "CCSD(T)": 172.1}], "agreement": {"margin": 4.0, "all methods": {"on_each_member's_sign": {"agree": 4, "disagree": 0}, "on_each_pair's_order": {"agree": 5, "disagree": 0, "too_close_to_tell": 1}}, "PBE0-D3(BJ) against ωB97M-V": {"on_each_member's_sign": {"agree": 4, "disagree": 0}, "on_each_pair's_order": {"agree": 5, "disagree": 0, "too_close_to_tell": 1}, "mean_difference": 10.9, "mean_absolute_difference_as_percent_of_the_mean_size": 6.1, "mean_absolute_difference_in_changes_between_members_as_percent_of_their_mean_size": 6.0}, "r²SCAN-D4 against ωB97M-V": {"on_each_member's_sign": {"agree": 4, "disagree": 0}, "on_each_pair's_order": {"agree": 5, "disagree": 0, "too_close_to_tell": 1}, "mean_difference": 5.2, "mean_absolute_difference_as_percent_of_the_mean_size": 2.9, "mean_absolute_difference_in_changes_between_members_as_percent_of_their_mean_size": 10.3}, "ωB97M(2) against ωB97M-V": {"on_each_member's_sign": {"agree": 4, "disagree": 0}, "on_each_pair's_order": {"agree": 5, "disagree": 0, "too_close_to_tell": 1}, "mean_difference": 4.83, "mean_absolute_difference_as_percent_of_the_mean_size": 2.7, "mean_absolute_difference_in_changes_between_members_as_percent_of_their_mean_size": 12.3}, "CCSD(T) against ωB97M-V": {"on_each_member's_sign": {"agree": 3, "disagree": 0}, "on_each_pair's_order": {"agree": 2, "disagree": 0, "too_close_to_tell": 1}, "mean_difference": 4.9, "mean_absolute_difference_as_percent_of_the_mean_size": 2.7, "mean_absolute_difference_in_changes_between_members_as_percent_of_their_mean_size": 7.9}}}, {"quantity": "the saddle point's enthalpy over the separate reactants at 298 K, in kJ/mol", "methods_and_checks": ["Single points, in Gaussian bases, on PBE0-D3(BJ) structures, with shared vibrational and spin–orbit terms. CCSD(T) is in a triple-zeta basis, with MP2's correction to quadruple zeta. A member may never have been made. The check that follows covers only the members that are marked as within it. A check on 9 measured activation energies (of β-hydride elimination from alkyls of B, Al and Ga, and of the decay of SiH4, Si2H6 and GeH4) missed its marks, as only 5 gave a saddle in PBE0. With ωB97M-V added for such saddles, 9 of the same cases give one, and ωB97M-V is off by a mean of 10 kJ/mol (6.3%), and most on Si2H6, whose saddle lies under its products. Its changes between like molecules are 83% off, and too few are clear for a verdict."], "members": [{"member": "ZrCl3(NEtMe) (Z = Cl)", "note": "In enthalpy the saddle lies below the separate products, so parting those takes more than this barrier.", "ωB97M-V": 165.5, "PBE0-D3(BJ)": 170.1, "r²SCAN-D4": 161.6, "ωB97M(2)": 171.8, "CCSD(T)": 170.0}, {"member": "Zr(NMe2)3(NEtMe) (Z = NMe2, dimethylamido)", "note": "In enthalpy the saddle lies below the separate products, so parting those takes more than this barrier.", "ωB97M-V": 154.5, "PBE0-D3(BJ)": 163.5, "r²SCAN-D4": 155.7, "ωB97M(2)": 157.9, "CCSD(T)": 156.5}, {"member": "Zr(NEtMe)4 (Z = NEtMe, ethylmethylamido)", "note": "In enthalpy the saddle lies below the separate products, so parting those takes more than this barrier.", "ωB97M-V": 151.3, "PBE0-D3(BJ)": 158.8, "r²SCAN-D4": 150.7, "ωB97M(2)": 153.2}, {"member": "Zr(NEtMe)(OMe)3 (Z = OMe, methoxo)", "note": "In enthalpy the saddle lies below the separate products, so parting those takes more than this barrier.", "ωB97M-V": 155.6, "PBE0-D3(BJ)": 163.7, "r²SCAN-D4": 151.2, "ωB97M(2)": 159.9, "CCSD(T)": 159.7}], "agreement": {"margin": 4.0, "all methods": {"on_each_member's_sign": {"agree": 4, "disagree": 0}, "on_each_pair's_order": {"agree": 3, "disagree": 0, "too_close_to_tell": 3}}, "PBE0-D3(BJ) against ωB97M-V": {"on_each_member's_sign": {"agree": 4, "disagree": 0}, "on_each_pair's_order": {"agree": 4, "disagree": 0, "too_close_to_tell": 2}, "mean_difference": 7.3, "mean_absolute_difference_as_percent_of_the_mean_size": 4.7, "mean_absolute_difference_in_changes_between_members_as_percent_of_their_mean_size": 31.6}, "r²SCAN-D4 against ωB97M-V": {"on_each_member's_sign": {"agree": 4, "disagree": 0}, "on_each_pair's_order": {"agree": 3, "disagree": 0, "too_close_to_tell": 3}, "mean_difference": -1.93, "mean_absolute_difference_as_percent_of_the_mean_size": 1.6, "mean_absolute_difference_in_changes_between_members_as_percent_of_their_mean_size": 46.0}, "ωB97M(2) against ωB97M-V": {"on_each_member's_sign": {"agree": 4, "disagree": 0}, "on_each_pair's_order": {"agree": 4, "disagree": 0, "too_close_to_tell": 2}, "mean_difference": 3.98, "mean_absolute_difference_as_percent_of_the_mean_size": 2.5, "mean_absolute_difference_in_changes_between_members_as_percent_of_their_mean_size": 32.3}, "CCSD(T) against ωB97M-V": {"on_each_member's_sign": {"agree": 3, "disagree": 0}, "on_each_pair's_order": {"agree": 2, "disagree": 0, "too_close_to_tell": 1}, "mean_difference": 3.53, "mean_absolute_difference_as_percent_of_the_mean_size": 2.2, "mean_absolute_difference_in_changes_between_members_as_percent_of_their_mean_size": 22.7}}}]}